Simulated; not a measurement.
{"property": "core-level binding energies and their shifts (XPS)", "surface": "amorphous Si₂N₂O with 1.7 NH₂, 3.4 OH and 3.4 NH per nm²", "species": "RuO4 (ruthenium tetroxide), after a reaction on the surface. It has become H2NO4Ru (with NH2 from the slab, bonded to the surface's Si). Within the slab 2 Si–N bonds opened.", "structure_from": "r²SCAN+rVV10 in our DFT code relaxed it, after a search with a learned potential. That search was for the whole adsorbate and met this product on the way, so other products may lie lower, and the barrier to it wasn't calculated. In that functional it lies at -0.80 eV from the clean slab and the free adsorbate.", "series": ["Core levels of the products of the adsorption of compounds of Ru on amorphous Si₂N₂O with 1.7 NH₂, 3.4 OH and 3.4 NH per nm², changing the ligands"], "slab": "The slab was cut from a glass that learned NEP potentials quenched from the melt, and that r²SCAN+rVV10 relaxed to zero stress. Its lower part is held, and the cut bonds there are capped with H. The learned PET-MAD-S 1.6 annealed both the glass and the slab's top, and r²SCAN+rVV10 then chose among several forms. Here its cell has 38 N, 22 O, 35 Si, 24 H and Ru in all, on 1.18 nm², which makes 0.85 of the added species per nm². This is one patch of 1.2 nm² of one glass, whose sites differ from each other and from other patches'. Its top has tetrahedra that share an edge, which may be unusually reactive. The clean face is metastable, as a rearranged form of a slab of 115 atoms lies about 2.6 eV lower in r²SCAN+rVV10.", "definition": "A binding energy is the energy that takes one electron out of that atom's core shell, with the other electrons relaxed and the nuclei held, as in the main line of an X-ray photoelectron spectrum (XPS). It counts from the clean face's vacuum level, with the substrate's own lines held where they are on the clean face, as spectra are aligned in practice. A measured spectrum counts from the sample's Fermi level, and so lies several eV lower, so it's the distances between the lines here, the substrate's included, that compare with one. A shift is this line less the other, so that a positive one is a higher binding energy. Its initial-state part is the change in the depth of the shell's Kohn–Sham level without a hole, and its final-state part is the rest, which is negative where the hole is better screened. Satellites, multiplets and vibrations are left out.", "method": "Plane-wave PAW DFT in VASP 6.6.1, in r²SCAN, HSE06 and PBEsol, all on that one structure, with a cutoff of 450 eV, real-space projectors, Gaussian smearing of 0.05 eV, the Γ point, and the Coulomb kernel cut off across the vacuum. The PAW files are N_GW, O, Si_GW, H and Ru. Each energy is the difference of two self-consistent total energies, with and without the hole (ΔSCF). The hole is spherical and has no spin, and the rest of the core is frozen. The runs are spin-polarised, with the total moment held at 0 μB. The electron leaves the slab. Our own classical correction turns the thin slab, with a hole in every cell, into a thick solid with one hole. It treats the hole as a charge in a layered dielectric (after Komsa and Pasquarello, Phys. Rev. Lett. 110, 095505, 2013), whose permittivity is the slab's own answer to a field in r²SCAN. With a hole the bands' fillings are held, with few or no empty bands, so VASP's warnings of too few bands and of their order are expected. The energy is minimised until a step gains under 3 meV, or for at most 21 steps (twice, if those still gain over 30), in PBEsol from the ground state's orbitals, and then in each other functional from the last one's. That aims at the state which grows out of the ground state, though where the hole pulls an empty level down, electrons can drift into it. Charges are Bader's, from critic2, and count the hole's own. They're only a rough guide to a shift, since a hole makes its atom's basin swell, and the border between two atoms of one element moves easily. So a species' gain of Bader electrons overstates what the hole draws from the slab, most of all where its atom is bonded to the surface. A bond here is a distance within about 0.4 Å of the sum of two covalent radii.", "scale": "The calculation gives only differences, so each functional is made to match one measured line of each element, which no shift depends on: Ru 3d5/2 at 280 eV from the Fermi level in ruthenium (as given by the X-Ray Data Booklet), with HSE06 made to match r²SCAN on RuCp2 gas instead; O 1s at 539.9 eV in H2O gas (as given by Ozaki et al., 2016); Si 2p3/2 at 107.1 eV in SiH4 gas (our estimate from the 107.3 eV that Ozaki et al., 2016 give for Si 2p, which we take for the doublet's centre); N 1s at 405.52 eV in NH3 gas (as given by Jana and Herbert, 2023). ", "known_errors": "Our lab check was on OH, water and small molecules on oxides, half of them on TiO₂. r²SCAN missed 14 measured shifts between two lines of one element in one sample by 0.30 eV on average, or 11% of their mean size (HSE06 by 0.31 eV and PBEsol by 0.29 eV), and by 1.1 at most, and had the right sign in 14 of the 14 of 0.2 eV or more. It missed 4 distances between lines of unlike elements by 0.34 eV on average, or 0.16% (HSE06 by 0.26 eV and PBEsol by 0.53 eV), and by 0.5 at most. That met our own marks. It had no case like this one, with such a species on this sort of substrate, so these values' errors may be larger. A transition metal's own line in a compound is less sure: r²SCAN missed 6 measured shifts of Ti, Cr, Fe and Co between gases by 0.45 eV on average, or 18% (HSE06 by 0.30 eV). The scale of Ru is set in a metallic crystal, and carries over to other materials less well. On such scales r²SCAN's binding energies of gases were off from measurements by -0.1 to +0.1 eV for Sn, -1.2 to -0.3 eV for Ti, -1.1 to -0.3 eV for Cr, +0.3 to +0.4 eV for Fe and +0.2 to +0.9 eV for Co (at most 0.3%), and no other element was tested. A distance between such a line and another element's has that error too, and shifts between like compounds should be surer. On the molecules by which we chose the PAW files, r²SCAN's shifts differed on average from those of all-electron PySCF, whose whole core relaxes, by 0.34 eV for Ru (5%; 3 molecules; 0.07 eV in the final-state part alone), 0.03 eV for O (2%; 8 molecules; 0.05 eV in the final-state part alone), 0.18 eV for Si (7%; 6 molecules; 0.11 eV in the final-state part alone) and 0.04 eV for N (1%; 8 molecules; 0.02 eV in the final-state part alone). In tests on a few insulators and semiconductors, a line moved by 0.03 eV on average and 0.16 at most with the holes twice as far apart, at the same coverage (21 holes, in PBEsol); by 0.03 eV on average and 0.10 at most with a thicker slab (9 holes, in PBEsol); by 0.01 eV on average and 0.08 at most with a finer k-mesh (15 holes, in PBEsol); by 0.03 eV on average and 0.13 at most with a cutoff of 600 eV and exact projectors (9 holes, in r²SCAN). Between our thin slabs of one compound, the distance of the substrate's own lines from each other varies by up to about 0.4 eV (0.7 in SrTiO₃). No shift of a surface species from a free molecule was checked against measurements, and such a one also has the error of the face's vacuum level. The lines are for this coverage, and include the field of the species in the other cells. In three PBEsol tests outside metals, a quarter of the coverage moved a line by 0.14 to 0.37 eV, or 14 to 27% of the species' change to the vacuum level. A line also depends on its structure: bonds 0.02 Å shorter moved one molecule's Hf 4f by 0.22 eV.", "substrate": {"about": "Its own lines are of a hole on one atom near the clean slab's middle, which is only 5 Å under its outermost atoms, moved by their initial-state shifts to the mean of that element's atoms there.", "binding_energy_eV": {"Si 2p3/2": {"r²SCAN": 106.66, "HSE06": 106.7, "PBEsol": 106.46}, "N 1s": {"r²SCAN": 402.2, "HSE06": 402.26, "PBEsol": 402.29}, "O 1s": {"r²SCAN": 536.35, "HSE06": 536.32, "PBEsol": 536.35}}, "standard_deviation_of_those_atoms'_levels_in_r²SCAN_eV": {"Si": 0.25, "N": 0.28, "O": 0.31}, "electronic_permittivity_in_the_slab's_middle_in_r²SCAN": 3.6, "change_of_the_vacuum_level_from_the_clean_face's_in_r²SCAN_eV": 0.52}, "lines": [{"line": "Ru 3d5/2", "atom": "Ru1", "which_is": "Ru in O4Ru, bonded to 4 O, and to N of the surface", "atoms_like_it_with_itself": 1, "bond_lengths_ang": {"O": [1.66, 1.74, 1.92, 1.98], "surface N": [1.9]}, "height_over_the_clean_face's_outermost_heavy_atom_ang": 0.8, "doubt": "The atom has a moment, so its measured line is split by the hole's spin, and this is only about the mean of those parts.", "binding_energy_eV": {"r²SCAN": null, "HSE06": null, "PBEsol": null}}, {"line": "O 1s", "atom": "O2", "which_is": "O in O4Ru, bonded to Ru, and to Si of the surface", "atoms_like_it_with_itself": 2, "bond_lengths_ang": {"Ru": [1.98], "surface Si": [1.65]}, "height_over_the_clean_face's_outermost_heavy_atom_ang": -0.1, "rerun": "So r²SCAN and HSE06 were run again from r²SCAN's own ground state, which stops sooner, with less of that transfer, and those are the values here. Where a transfer is real, the first value may be the better one. PBEsol's correction for the images takes the new dipole too. At first r²SCAN gave 535.31 eV.", "doubt": "Its energy was slow to settle, probably as electrons drifted into a level that the hole pulls down. So every functional's value may include some or all of that transfer, and a measured line may be split, or lie higher. ", "binding_energy_eV": {"r²SCAN": 535.81}, "shifts": [{"from": "the substrate's own line", "eV": {"r²SCAN": -0.54}, "initial-state_part_in_r²SCAN_eV": 0.28, "final-state_part_in_r²SCAN_eV": -0.82}, {"from": "free RuO4's O bonded to Ru", "eV": {"r²SCAN": -3.51, "HSE06": -3.61, "PBEsol": -3.78}, "initial-state_part_in_r²SCAN_eV": -2.49, "final-state_part_in_r²SCAN_eV": -1.02}], "in_r²SCAN": {"bader_charge_without_and_with_the_hole_e": [-1.24, -0.79], "species'_gain_of_bader_electrons_with_the_hole": 0.43, "range_of_the_like_atoms'_initial-state_shifts_from_this_one_eV": [0.0, 0.26], "correction_for_the_hole's_images_already_included_eV": 2.69}}, {"line": "O 1s", "atom": "O3", "which_is": "O in O4Ru, bonded to Ru", "atoms_like_it_with_itself": 1, "bond_lengths_ang": {"Ru": [1.74]}, "hydrogen_bonds": ["accepted from O, 1.94 Å from the H"], "height_over_the_clean_face's_outermost_heavy_atom_ang": 1.4, "doubt": "The atom has a moment, so its measured line is split by the hole's spin, and this is only about the mean of those parts.", "binding_energy_eV": {"r²SCAN": null, "HSE06": null, "PBEsol": null}}, {"line": "O 1s", "atom": "O4", "which_is": "O in O4Ru, bonded to Ru", "atoms_like_it_with_itself": 1, "bond_lengths_ang": {"Ru": [1.66]}, "height_over_the_clean_face's_outermost_heavy_atom_ang": 2.0, "binding_energy_eV": {"r²SCAN": null, "HSE06": null, "PBEsol": null}}, {"line": "Si 2p3/2", "atom": "Si5", "which_is": "surface Si bonded to O and N, and to 2 O of the species", "atoms_like_it_with_itself": 1, "bond_lengths_ang": {"O": [1.61], "N": [1.72], "species O": [1.65, 1.66]}, "height_over_the_clean_face's_outermost_heavy_atom_ang": -1.6, "binding_energy_eV": {"r²SCAN": null, "HSE06": null, "PBEsol": null}}, {"line": "N 1s", "atom": "N6", "which_is": "surface N bonded to 2 H, and to Ru of the species", "atoms_like_it_with_itself": 1, "bond_lengths_ang": {"H": [1.01, 1.02], "species Ru": [1.9]}, "height_over_the_clean_face's_outermost_heavy_atom_ang": 0.7, "rerun": "So r²SCAN and HSE06 were run again from r²SCAN's own ground state, which stops sooner, with less of that transfer, and those are the values here. Where a transfer is real, the first value may be the better one. PBEsol's correction for the images takes the new dipole too. At first r²SCAN gave 402.76 eV.", "doubt": "Its energy was slow to settle, probably as electrons drifted into a level that the hole pulls down. So every functional's value may include some or all of that transfer, and a measured line may be split, or lie higher. ", "binding_energy_eV": {"r²SCAN": 403.38}, "shifts": [{"from": "the substrate's own line", "eV": {"r²SCAN": 1.18, "PBEsol": 0.8}, "initial-state_part_in_r²SCAN_eV": 1.78, "final-state_part_in_r²SCAN_eV": -0.6}], "in_r²SCAN": {"bader_charge_without_and_with_the_hole_e": [-1.04, -1.16], "correction_for_the_hole's_images_already_included_eV": 2.69}}, {"line": "N 1s", "atom": "N7", "which_is": "surface N bonded to 2 Si", "atoms_like_it_with_itself": 1, "bond_lengths_ang": {"Si": [1.73, 1.74]}, "height_over_the_clean_face's_outermost_heavy_atom_ang": -3.6, "doubt": "The atom has a moment, so its measured line is split by the hole's spin, and this is only about the mean of those parts.", "binding_energy_eV": {"r²SCAN": null, "HSE06": null, "PBEsol": null}}], "agreement_of_the_functionals": {"shifts_whose_sign_they_agree_on": 3, "shifts_whose_sign_they_disagree_on": 0, "their_mean_span": "0.27 eV, or 16% of the shifts' mean size"}, "clean_face's_top_atoms'_binding_energies_in_r²SCAN_eV": ["O bonded to H and Si, 1.0 Å deep: 537.09", "O bonded to H and Si, 0.4 Å deep: 537.96", "N bonded to H and 2 Si, 1.9 Å deep: 402.54", "N bonded to H and 2 Si, 1.5 Å deep: 403.23", "Si bonded to O and 3 N, 3.4 Å deep: 106.54", "Si bonded to O and 3 N, 2.1 Å deep: 107.15", "N bonded to 2 H and Si, 0.0 Å deep: 403.89", "Si bonded to 4 N, 2.6 Å deep: 106.60", "Si bonded to 4 N, 3.4 Å deep: 106.84", "Si bonded to 3 O and N, 1.8 Å deep: 107.29", "N bonded to 3 Si, 2.8 Å deep: 402.23", "O bonded to 2 Si, 2.8 Å deep: 536.64"], "structure": {"about": "In Å, with z along the outward normal. The atoms with lines are numbered, and the rest of the species and the slab's nearest atoms follow.", "cell_ang": [[10.922, 0.0, 0.0], [0.068, 10.791, 0.0], [0.0, 0.0, 24.0]], "atoms": ["Ru1 0.00 0.00 0.00", "O2 -1.75 0.04 -0.94", "O3 -0.37 1.59 0.59", "O4 -0.13 -1.16 1.19", "Si5 -1.16 -0.52 -2.37", "N6 1.82 0.52 -0.12", "N7 1.00 -0.69 -4.36", "O 0.37 -0.72 -1.74", "H 2.05 1.50 0.01", "H 2.31 0.11 -0.91", "O -1.74 -1.93 -2.91", "N -1.26 0.73 -3.54", "Si -0.12 0.56 -4.79", "Si 2.73 -0.72 -4.21", "H -0.83 2.56 -1.02", "N 3.19 0.96 -4.15", "N 3.28 -1.80 -5.56", "N 0.67 2.09 -4.87", "H -1.99 -2.89 -0.11", "O -0.74 2.95 -1.91", "N -0.60 0.47 -6.44", "O 2.22 0.83 -6.60", "Si 2.27 1.83 -5.30", "N 3.45 -1.23 -2.73", "H -3.84 1.67 -2.45", "Si -1.67 2.42 -3.13", "Si -2.22 -3.42 -2.43", "Si 0.88 0.28 -7.31", "H 3.12 -2.10 -2.34", "N 1.24 -1.37 -7.42", "O 3.30 2.68 -1.95", "N -3.34 2.44 -2.89"]}, "run_times": ["the ground state of a slab in VASP, in PBEsol and then r²SCAN and then HSE06, with its answer to a field (120 atoms): 1,964 s on 16 vCPUs (AMD EPYC).", "a core hole of a slab in VASP, in PBEsol and then r²SCAN and then HSE06, 7 runs (120 atoms): 1,682 to 4,141 s each on 16 vCPUs (AMD EPYC, Intel Xeon).", "a core hole of a slab in VASP, in r²SCAN and then HSE06, 4 runs (120 atoms): 1,708 to 2,240 s each on 16 vCPUs (AMD EPYC, Intel Xeon)."]}